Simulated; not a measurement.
{"formula": "BaLa5Se8", "space_group": "I-4", "property": "electric field gradients and quadrupole couplings", "method": {"name": "r²SCAN+rVV10", "program": "dft", "known_error": "In our tests on 74 crystals, 83 quadrupole couplings of various elements lay typically 10% from the measured ones, and within 25% four times in five, though small ones can be far off."}, "notes": ["The gradients are for atoms at rest. Vzz is the tensor's principal value of largest size. A coupling is the size of eQVzz/h, for the isotope's tabulated quadrupole moment Q (Stone, IAEA, INDC(NDS)-0833, 2021). A site's number counts its element's sites in the structure's order."], "caution": "Some of these results are doubtful; see the notes after them.", "values": {"sites": {"Ba": {"Vzz_1e21_V_per_m2": 3.23, "asymmetry": 0.0, "isotope": "137Ba", "quadrupole_coupling_size_MHz": 18.5, "highest_NQR_line_MHz": 9.23}, "La1": {"Vzz_1e21_V_per_m2": 3.57, "asymmetry": 0.0, "Vzz_axis": "along c", "isotope": "139La", "quadrupole_coupling_size_MHz": 17.8, "highest_NQR_line_MHz": 3.81}, "La2": {"Vzz_1e21_V_per_m2": 5.84, "asymmetry": 0.44, "Vzz_axis": "at 86° to its shortest bond (to Se)", "isotope": "139La", "quadrupole_coupling_size_MHz": 29.1, "highest_NQR_line_MHz": 6.1}, "Se1": {"Vzz_1e21_V_per_m2": -3.85, "asymmetry": 0.51}, "Se2": {"Vzz_1e21_V_per_m2": 3.63, "asymmetry": 0.72}}}, "structure": {"cell": {"a": 9.173, "c": 9.114}, "sites": [["Ba", "2a", 0, 0, 0], ["La", "2c", 0, 0.5, 0.25], ["La", "8g", 0.1273, 0.2509, 0.6275], ["Se", "8g", 0.0748, 0.179, 0.3076], ["Se", "8g", 0.0777, 0.3338, 0.9484]], "relaxed_in": "r²SCAN+rVV10", "starting_structure": "a guess, made by putting other elements into another crystal's structure, and relaxing or resizing it with learned potentials"}, "ground_state": {"method": "r²SCAN+rVV10", "program": "dft", "energy_above_hull_meV_per_atom": 7, "magnetic_order": "none"}, "notes_on_the_results": {"notes": ["At Ba, Se1 and Se2, a coarser mesh of k-points may change the gradient by up to a quarter, or by 0.04 × 10²¹ V/m² where it is small.", "The remaining notes are on the crystal's structure and ground state.", "The ground state's Fermi level lies about 0.4 eV above a gap of about 2.1 eV, with 1 electron between them for every 14 atoms."]}, "run_times": {"this_property": ["r²SCAN+rVV10 single point with electric field gradients, 2 runs (14 atoms): 22 s (256 k-points) and 37 s (500 k-points) on 16 vCPUs (AMD EPYC)."]}}